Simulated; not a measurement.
{"formula": "Ti7Ga3", "space_group": "C2/m", "property": "Bader charges", "method": {"name": "r²SCAN, with Bader's analysis of the density", "program": "our DFT code", "known_error": "In our tests on over 100 crystals, our DFT code's and VASP's mean charges of an element differed by 0.01 e in the median, and by about 0.3 e at most, in perchlorates, where our DFT code's match a calculation with all the electrons."}, "notes": ["Sites are numbered by element in the order of the structure's list, and are given only where an element's atoms differ by 0.05 e or more.", "A Bader charge is not an oxidation state: in a salt it's usually smaller, and in an alloy it also counts how the atoms share the space.", "Our own script averages the atoms' charges, and gives any maximum of the density on a bond between two like atoms of a non-metal or metalloid to those atoms.", "Electrons between the atoms, as in an electride, count as an atom's unless the density has a maximum there.", "The remaining notes are on the crystal's structure and ground state.", "r²SCAN can give a metal moments that are too large, or that the real one lacks, and can choose the wrong order."], "caution": "The crystal's structure or ground state is in some doubt; see the notes after the results.", "values": {"mean_charges_e": {"Ti": 0.67, "Ga": -1.55}, "charges_of_unlike_sites_e": {"Ti1": 0.6, "Ti2": 0.76, "Ti3": 0.68, "Ti4": 0.59, "Ga1": -1.62, "Ga2": -1.52}, "mean_basin_volumes_Å3": {"Ti": 13.7, "Ga": 22.4}}, "structure": {"cell": {"a": 14.693, "b": 4.034, "c": 5.683, "beta": 104.25}, "sites": [["Ti", "2a", 0, 0, 0], ["Ti", "4i", 0.2045, 0, 0.6084], ["Ti", "4i", 0.3875, 0, 0.1905], ["Ti", "4i", 0.4139, 0, 0.7014], ["Ga", "2c", 0, 0, 0.5], ["Ga", "4i", 0.1917, 0, 0.1167]], "relaxed_in": "r²SCAN", "starting_structure": "a calculated one from the Alexandria database"}, "ground_state": {"method": "r²SCAN", "program": "our DFT code", "energy_above_hull_meV_per_atom": 57, "magnetic_order": "antiferromagnetic", "kind_of_order_is_decided_in_this_method": false}, "notes_on_the_results": {"notes": ["The remaining notes are on the crystal's structure and ground state.", "The magnetic order is undecided, since the lowest states are too close to rank with confidence."]}, "run_times": {"this_property": ["Our DFT code, r²SCAN single point with Bader charges (20 atoms, 288 k-points, spin-polarised): 1.8 min on 16 vCPUs (AMD EPYC)."]}}